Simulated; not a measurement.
{"subject": "Diffusion of one Y adatom on Rh(111)", "series": ["Adatoms on Rh(111), in which the adatom changes", "Y adatoms on metals' close-packed faces, in which the substrate's metal changes"], "substrate": "The cell has Rh₆₄ and one adatom, in 10.69 × 10.69 Å at 60°, and is 22.1 Å high. It was cut from the fcc crystal (a = 3.780 Å in PBEsol), with close-packed rows along x, and its lowest 32 atoms are held. The clean slab was relaxed in each semilocal method, also from one random shake, which found nothing lower by over 0.02 eV. No other reconstruction was tried, whatever the real face does.", "method": {"PBEsol": "Plane-wave PAW in the DFT code, with a cutoff of 420 eV (the middle of a smooth one), 3 × 3 k-points centred on Γ, Gaussian smearing of 0.15 eV extrapolated to zero, and a dipole correction. Sites and saddles were run without spin, unless a test of each found a lower magnetic state. Each site and saddle is converged to 0.03 eV/Å on DFT's own forces, and each saddle's DFT curvature along its path is negative or nearly zero, unless a doubt says otherwise. Forces had an SCF tolerance of 1e-6 eV an atom, which is looser than the default. Each energy had the default, and the program's search for lower electronic states. In a magnetic slab that search keeps the order of the slab's moments.", "r²SCAN+rVV10": "Converged in the same way at its own lattice constant (+0.2%), with a cutoff of 450 eV. Its points began at PBEsol's, and it had no search of its own for other sites or paths.", "RPBE": "Converged in the same way at its own lattice constant (+1.9%), with a cutoff of 420 eV. Its points began at PBEsol's, and it had no search of its own for other sites or paths.", "search": "The learned potential PET-MAD-S v1.6.0, corrected to this case's 11 PBEsol points, proposed the structures. From 6 unlike places it found 2 sites and traced 2 paths between sites, and 4 exchanges with one surface atom, of which DFT followed the lowest if it came within about 0.6 eV of the hops. Every energy here is DFT's, but which sites a saddle joins, and the stability of each point in other directions, rest on that corrected potential. An exchange that DFT didn't follow can still end far below the adatom's lowest site.", "left_out": "The energies have no zero-point or thermal part, and no spin–orbit coupling. The cell is neutral, and the surface has no defects but those named."}, "known_errors": ["Against 87 measured barriers on flat faces, mostly of metals, r²SCAN+rVV10's median error is 26% (0.08 eV), more often too high than too low, which misses our mark of 20%. Between cases that share an adatom or a substrate and differ by over 0.1 eV, it has the right order in 169 of 186 pairs, with a mean error of 47% of the mean difference. The measurements have errors too, and those of different laboratories sometimes differ severalfold. On the 67 that all three have, the median errors are 25% in r²SCAN+rVV10, 26% in PBEsol and 19% in RPBE.", "Against 26 measured adsorption energies of metal atoms, nearly all on metals, r²SCAN+rVV10's median error is 26% (0.53 eV; always guessing the measured median gives 15%), and it binds too strongly in 21. That misses our mark of 10%.", "A harder search from other starts, begun on another potential, was made for 24 random cases of this sort. It changed none of 31 barriers by over 0.03 eV, and 2 more had a value in only one of the searches. Rearranged structures are only met by chance, and it met one over 0.1 eV below the usual search's lowest in 1 of those cases. In one its lowest site was 1.6 eV (20%) higher.", "In 15 random cases on flat metals, two more layers with a finer k-mesh and more vacuum changed barriers by a mean of 0.01 eV (2% of their mean size) and at most 0.03 eV, and adsorption energies by a mean of 0.04 eV (1% or less of their mean size) and at most 0.14 eV. In 1 case the larger cell gave no barrier. In one more the two cells' lowest sites were unlike structures, 2.8 eV apart.", "In 11 random cases on flat metals, a wider cell changed barriers by a mean of 0.01 eV (3% of their mean size) and at most 0.07 eV, and adsorption energies by a mean of 0.04 eV (1% of their mean size) and at most 0.11 eV. In one more the two cells' lowest sites were unlike structures, 1.1 eV apart."], "meanings": "An adsorption energy is from the clean slab and the free atom, and is negative where the atom binds. A barrier for hopping is the highest saddle on the lowest route that was found from the adatom's lowest site to a copy of it, less that site's energy. A structure counts as rearranged, and not as a site, if an atom of the slab has left its place, or if the adatom lies over 2 Å below where it would touch the slab from above (by covalent radii).", "doubts": ["Some of these results are doubtful; see the notes after them."], "energies_eV": {"barrier for hopping, in the easiest direction": {"PBEsol": 0.183, "r²SCAN+rVV10": 0.178, "RPBE": 0.162}, "adsorption energy": {"PBEsol": -6.859, "r²SCAN+rVV10": -6.64, "RPBE": -5.719}}, "agreement_between_methods": ["The barrier for hopping spans 0.021 eV among these 3 methods, or 12% of their mean size.", "The adsorption energy spans 1.140 eV among these 3 methods, or 18% of their mean size.", "They agree on the sign of each energy that more than one of them gives."], "rates_per_second": {"about": "At 25, 100, 250 and 400 °C, for crossing one copy of that saddle from the site that its barrier counts from, by transition-state theory with no tunnelling or recrossing. Every method takes PBEsol's prefactors, which treat the adatom alone, on a held slab, as a quantum harmonic oscillator. The prefactors haven't been checked against measurements, and an error of 0.1 eV in a barrier changes a rate 49-fold at 25 °C and 5.6-fold at 400 °C.", "hopping, in the easiest direction": {"prefactor": "1.8e12, 1.8e12, 1.8e12, 1.8e12 (from vibrations of 2.0, 2.0 and 6.1 THz at the site, and 2.3 and 6.1 THz across the saddle)", "note": "The barrier is under 3 kT from 400 °C in RPBE. The motion is then no longer by separate hops, and the rate is only a scale.", "PBEsol": "1.4e9, 6.0e9, 3.1e10, 7.5e10", "r²SCAN+rVV10": "1.7e9, 7.0e9, 3.4e10, 8.2e10", "RPBE": "3.2e9, 1.1e10, 4.9e10, 1.1e11", "fastest_over_slowest": "2.3, 1.9, 1.6, 1.4"}}, "routes_in_PBEsol": {"barrier for hopping, in the easiest direction": "Routes of this height span the whole plane. On the corrected potential one of them has 2 moves, of 1.5 and 1.5 Å, and advances by (-2.7, 0.0) Å."}, "sites_and_saddles_in_PBEsol": {"lowest site": {"place": "an hcp hollow (above an atom of the second layer)", "nearest_neighbours_A": "3 Rh at 2.58", "height_over_the_clean_slab's_outermost_atom_A": 2.05, "most_displaced_atom_of_the_slab": "Rh, by 0.08 Å", "adatom's_Bader_charge_e": 1.39, "adatom's_Hirshfeld_moment_muB": 0.0, "change_in_the_work_function_eV": -1.54, "atoms_around_the_adatom_A": "Y 0.00 0.00 0.00; Rh -1.40 0.81 -2.01; Rh 0.00 -1.61 -2.01; Rh 1.40 0.81 -2.01; Rh -2.67 -1.54 -2.02; Rh 0.00 3.09 -2.02; Rh 2.68 -1.54 -2.02; Rh 0.00 0.00 -4.19"}, "saddle of the hop": {"energy_over_the_lowest_site_eV": 0.183, "place": "0.3 Å from a bridge", "nearest_neighbours_A": "2 Rh at 2.51, 1 Rh at 2.88", "height_over_the_clean_slab's_outermost_atom_A": 2.08, "most_displaced_atom_of_the_slab": "Rh, by 0.07 Å", "adatom's_Bader_charge_e": 1.4, "adatom's_Hirshfeld_moment_muB": 0.0, "change_in_the_work_function_eV": -1.56, "adatom's_rough_share_of_the_motion_along_the_path": 0.97, "atoms_around_the_adatom_A": "Y 0.00 0.00 0.00; Rh 0.49 1.34 -2.06; Rh -0.92 -1.09 -2.06; Rh 1.79 -1.04 -2.01; Rh -2.23 1.28 -2.03; Rh 3.13 1.29 -2.06; Rh 0.45 -3.36 -2.06"}, "other site 1": {"energy_over_the_lowest_site_eV": 0.153, "place": "an fcc hollow (above no atom of the second layer)", "nearest_neighbours_A": "1 Rh at 2.58, 2 Rh at 2.59", "height_over_the_clean_slab's_outermost_atom_A": 2.09, "most_displaced_atom_of_the_slab": "Rh, by 0.06 Å", "adatom's_Bader_charge_e": 1.4, "adatom's_Hirshfeld_moment_muB": 0.0, "change_in_the_work_function_eV": -1.57, "atoms_around_the_adatom_A": "Y 0.00 0.00 0.00; Rh 0.01 1.58 -2.04; Rh -1.37 -0.80 -2.04; Rh 1.38 -0.80 -2.04; Rh -2.67 1.54 -2.06; Rh 2.69 1.54 -2.06; Rh 0.01 -3.10 -2.06"}}, "clean_surface": {"work_function_eV": {"PBEsol": 5.29, "r²SCAN+rVV10": 5.21, "RPBE": 4.95}, "top_layer's_d_band_centre_from_the_Fermi_level_eV": {"PBEsol": {"Rh": -1.87}}, "largest_Hirshfeld_moment_of_an_atom_muB": {"PBEsol": 0.0, "r²SCAN+rVV10": 0.5, "RPBE": 0.0}}, "free_atom": {"moment_muB": {"PBEsol": 1.0, "r²SCAN+rVV10": 1.0, "RPBE": 1.0}}, "notes_on_the_results": {"doubts": ["The clean slab is magnetic in r²SCAN+rVV10 (up to 0.50 μB on an atom), but not in PBEsol and RPBE. That magnetism may be an error of the functional, which its values then carry."]}, "run_times": ["r²SCAN+rVV10 relaxation of a bulk metal in the DFT code (1 atoms): 9 s on 8 vCPUs (AMD EPYC).", "r²SCAN+rVV10 relaxation of a clean slab (64 atoms): 1,197 s on 16 vCPUs (AMD EPYC).", "PBEsol relaxation of a bulk metal in the DFT code (1 atoms): 8 s on 8 vCPUs (AMD EPYC).", "PBEsol relaxation of a clean slab, 2 runs (64 atoms): 31 to 162 s each on 16 vCPUs (AMD EPYC).", "search for sites and paths on the learned potential PET-MAD-S v1.6.0 (65 atoms): 177 s on 8 vCPUs (Intel Xeon).", "PBEsol single points that steer the search in the DFT code, 3 runs (65 atoms): 12 to 19 s each on one H100.", "search for sites and paths on the learned potential PET-MAD-S v1.6.0, corrected to the DFT points so far, 2 runs (65 atoms): 185 to 308 s each on 8 vCPUs (AMD EPYC).", "PBEsol points that settle a minimum, and its search for lower states, in the DFT code, 2 runs (65 atoms): 31 to 32 s each on one H100.", "PBEsol points that settle a saddle, and its search for lower states, in the DFT code (65 atoms): 37 s on one H100.", "PBEsol single point of a clean slab, with the search for lower states, in the DFT code (64 atoms): 168 s on 16 vCPUs (AMD EPYC).", "PBEsol states of a free atom in the DFT code (1 atoms): 35 s on 8 vCPUs (Intel Xeon).", "PBEsol single points for the adatom's vibrations in the DFT code, 2 runs (65 atoms): 21 to 23 s each on one H100.", "r²SCAN+rVV10 single point of a clean slab, with the search for lower states, in the DFT code (64 atoms): 282 s on 16 vCPUs (AMD EPYC).", "r²SCAN+rVV10 states of a free atom in the DFT code (1 atoms): 132 s on 8 vCPUs (Intel Xeon).", "r²SCAN+rVV10 points that settle a minimum, and its search for lower states, in the DFT code, 2 runs (65 atoms): 47 to 50 s each on one H100.", "r²SCAN+rVV10 points that settle a saddle, and its search for lower states, in the DFT code (65 atoms): 51 s on one H100.", "RPBE relaxation of a bulk metal in the DFT code (1 atoms): 8 s on 8 vCPUs (AMD EPYC).", "RPBE relaxation of a clean slab, 2 runs (64 atoms): 42 to 255 s each on 16 vCPUs (AMD EPYC).", "RPBE single point of a clean slab, with the search for lower states, in the DFT code (64 atoms): 211 s on 16 vCPUs (AMD EPYC).", "RPBE states of a free atom in the DFT code (1 atoms): 20 s on 8 vCPUs (AMD EPYC).", "RPBE points that settle a minimum, and its search for lower states, in the DFT code, 2 runs (65 atoms): 31 to 39 s each on one H100.", "RPBE points that settle a saddle, and its search for lower states, in the DFT code (65 atoms): 42 s on one H100."]}